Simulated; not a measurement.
{"formula": "InGeNbO6", "space_group": "P4_2nm", "property": "Bader charges", "method": {"name": "r²SCAN, with Bader's analysis of the density", "program": "our DFT code", "known_error": "In our tests on over 100 crystals, our DFT code's and VASP's mean charges of an element differed by 0.01 e in the median, and by about 0.3 e at most, in perchlorates, where our DFT code's match a calculation with all the electrons."}, "notes": ["A Bader charge is not an oxidation state: in a salt it's usually smaller, and in an alloy it also counts how the atoms share the space.", "Our own script averages the atoms' charges, and gives any maximum of the density on a bond between two like atoms of a non-metal or metalloid to those atoms.", "The remaining notes are on the crystal's structure and ground state.", "The gap in r²SCAN is typically 20 to 30% too narrow, by our tests."], "structure": {"cell": {"a": 4.687, "c": 9.209}, "sites": [["In", "2a", 0, 0, 0], ["Ge", "2a", 0, 0, 0.3312], ["Nb", "2a", 0, 0, 0.6699], ["O", "4c", 0.1794, 0.1794, 0.4915], ["O", "4c", 0.1988, 0.1988, 0.1831], ["O", "4c", 0.2131, 0.2131, 0.8165]], "relaxed_in": "r²SCAN", "starting_structure": "a calculated one from the Alexandria database"}, "values": {"mean_charges_e": {"In": 2.03, "Ge": 2.58, "Nb": 2.91, "O": -1.25}, "mean_basin_volumes_Å3": {"In": 11.3, "Ge": 6.1, "Nb": 9.0, "O": 12.5}}, "ground_state": {"method": "r²SCAN", "program": "our DFT code", "energy_above_hull_meV_per_atom": 67, "magnetic_order": "none"}, "run_times": {"this_property": ["Our DFT code, r²SCAN single point with Bader charges (18 atoms, 192 k-points): 32 s on 4 vCPUs (AMD EPYC)."]}}